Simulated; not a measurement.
{"material": "amorphous Ge₃₉P₁₂Se₂₇S₂₂", "nominal_atomic_percent": {"Ge": 39.0, "P": 12.0, "S": 22.0, "Se": 27.0}, "how_its_cells_were_made": "A learned potential (a NEP) cooled 6 melts of about 100 atoms (starting temperature 1200 K) at 0.7 K/ps, under 0.3 GPa, and another, PET-MAD, annealed them. VASP, in r²SCAN+rVV10 without spin, then relaxed each glass's atoms and volume at 0 K. The melts were cooled under a load, which was chosen to bring six trial glasses near their measured densities. So fast a quench leaves more disorder than a real glass has, and the composition may really crystallise or unmix.", "cells": 6, "density": {"method": "The volume that VASP's r²SCAN+rVV10 gave after the learned potential's quench.", "known_error": "It was about 4% under the measured density in 32 chalcogenide glasses and films.", "g_per_cm3": 3.94}, "thermal_conductivity": {"method": "Calculated by the harmonic theory of Allen and Feldman, in r²SCAN+rVV10 without spin, by our plane-wave PAW DFT code. That relaxed each cell's atoms again at its volume, to 0.003 eV/Å, and found its force constants by perturbation theory, at 300 eV and Γ. They were interpolated to 4×4×4 wavevectors, with the long-ranged forces of the Born charges. Those forces are left out in cell 3, and the levels there are smeared by 0.05 eV. A mode's diffusivity sums its couplings to the others by the heat flux, and we gave that sum's delta function a Gaussian's standard deviation of 0.51 to 0.54 meV, which is four spacings of the lower half of the modes. The modes have Bose–Einstein statistics, and the structure is frozen at every temperature. Anharmonicity, the long free paths of sound waves, any electrons' heat and a film's interfaces are left out.", "known_error": "It usually reads low, and it failed its check on changes. For about 35 chalcogenide glasses and films at room temperature, it gave a median of about 0.75 of the measured value, and 0.6 to 1.15 for eight in ten. Most bulk selenides read about 0.7, as did Ge₂Sb₂Te₅, the best-measured film, while one laboratory's films and two Te-rich glasses mostly read high. It followed the changes among bulk Ge–Ga–Se glasses, but among like tellurides it did worse than assuming none. Other temperatures are unchecked, and many such glasses soften or crystallise below 600 K.", "numerical_tests": "In tests on about ten chalcogenide cells, another k-point moved the value at 300 K by up to 4%, and the recommended 500 eV by about 1% at most. Leaving out the Born charges' forces lowered it by 2 to 6%. VASP's force constants, with our own sum, gave 7% more in one cell. Twice the atoms moved GeSe₂'s by −1 ± 3%.", "at_300_k_w_per_m_k": 0.206, "its_standard_error_over_the_cells": 0.006, "by_cell_at_300_k_w_per_m_k": {"1": 0.196, "2": 0.21, "3": 0.187, "4": 0.229, "5": 0.211, "6": 0.201}, "thermal_diffusivity_at_300_k_mm2_per_s": 0.138, "by_temperature_w_per_m_k": {"100 K": 0.176, "150 K": 0.192, "200 K": 0.2, "250 K": 0.203, "300 K": 0.206, "400 K": 0.208, "500 K": 0.209, "600 K": 0.21}, "notes_on_the_results": {"cautions": ["Cell 3: Its response to a field was very uneven, or off by over 10% by the program's estimate, so it was run again without the field."]}}, "minimum_thermal_conductivity": {"method": "Cahill and Pohl's formula, for comparison, with the speeds of sound from Voigt's averages of VASP's r²SCAN+rVV10 elastic constants. For those a learned potential proposed how the ions follow a strain.", "known_error": "It reads high. For about 35 chalcogenides, the value at 300 K was a median 1.3 times the measured one, and 1.1 to 2.1 for eight in ten. Such cells' Young's moduli average about 14% under the measured ones, so the speeds are probably a little low.", "longitudinal_and_transverse_speeds_km_per_s": [3.12, 1.77], "at_300_k_w_per_m_k": 0.42, "at_high_temperature_w_per_m_k": 0.43}, "thermodynamics": {"method": "Our harmonic sums over the same r²SCAN+rVV10 modes of our DFT code, at constant volume.", "known_error": "They weren't checked against measurements. They leave out anharmonicity, expansion, the glass transition and the configurational entropy.", "heat_capacity_j_per_g_k": {"100 K": 0.246, "150 K": 0.31, "200 K": 0.346, "250 K": 0.366, "300 K": 0.379, "400 K": 0.393, "500 K": 0.4, "600 K": 0.404}, "vibrational_entropy_at_300_k_j_per_k_and_mole_of_atoms": 34.9, "zero_point_energy_mev_per_atom": 34.5}, "vibrations": {"method": "Our sums over the same harmonic r²SCAN+rVV10 modes and Allen–Feldman diffusivities of our DFT code, with the cells pooled. A participation ratio is 1 where all atoms share a mode's energy equally.", "known_error": "They weren't checked against measurements. In four cells of various glasses, VASP's wavenumbers agreed within about 5 cm⁻¹ (root mean square). So small a cell describes the lowest band poorly, and overstates a localised mode's participation ratio.", "columns": ["per cent of the modes", "their mean diffusivity in mm²/s", "per cent of the conductivity at 300 K", "their mean participation ratio at Γ", "per cent of the infrared intensity at Γ, by the Born charges of cells 1, 2, 4, 5 and 6"], "by_wavenumber_per_cm": {"0 to 50": [9.0, 0.426, 30.2, 0.39, 1.1], "50 to 100": [21.9, 0.227, 38.9, 0.43, 5.4], "100 to 150": [16.7, 0.13, 16.8, 0.37, 8.7], "150 to 200": [11.4, 0.067, 5.7, 0.23, 12.2], "200 to 250": [10.8, 0.039, 3.0, 0.17, 15.2], "250 to 300": [11.3, 0.044, 3.4, 0.15, 19.6], "300 to 350": [7.4, 0.024, 1.1, 0.07, 17.4], "350 to 400": [7.1, 0.018, 0.8, 0.06, 13.2], "400 to 450": [3.3, 0.008, 0.1, 0.04, 5.1], "450 to 500": [0.9, 0.001, 0.0, 0.02, 0.9], "500 to 550": [0.3, 0.003, 0.0, 0.02, 1.3]}}, "dielectric_response": {"method": "Perturbation theory in r²SCAN+rVV10 by our DFT code, on one shifted k-point, with the ions' part from the harmonic modes at Γ. One soft mode can dominate that part in a cell, so these are medians over cells 1, 2, 4, 5 and 6.", "known_error": "These weren't checked against measurements, and defect levels in a quenched cell's gap can inflate them. In 99 chalcogenide cells the electronic constant was a median 6% above that of a method in VASP, and the static one 9%. In cells 1, 2, 4, 5 and 6, the program warned that the k-points may be too few for this response.", "electronic_dielectric_constant": 9.5, "static_dielectric_constant": 16.9, "mean_born_charges_e": {"Ge": 2.3, "P": -0.46, "S": -1.91, "Se": -1.58}}, "run_times": ["r²SCAN+rVV10 relaxation, perturbation theory with a field and Allen–Feldman sums in our DFT code, 6 runs (100 atoms): 610 to 779 s each on 16 vCPUs (AMD EPYC).", "r²SCAN+rVV10 relaxation, perturbation theory and Allen–Feldman sums in our DFT code (100 atoms): 545 s on 16 vCPUs (AMD EPYC)."]}